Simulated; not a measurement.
{"formula": "K3NbO(HF2)F5", "space_group": "C2/c", "property": "shifts of the vibrations at Γ with pressure", "method": {"name": "harmonic modes at Γ, from force constants by perturbation theory in r²SCAN, in cells with 2% less and more volume, with the shape and atoms relaxed", "program": "The DFT code, with our own scripts for the modes and their slopes", "known_error": "In our tests on 14 insulators without moments, half of 62 measured slopes, all under 10 cm⁻¹ per GPa, were met within 0.4, and nine in ten within 1.1."}, "notes": ["A Grüneisen parameter is −d ln ν/d ln V, and a slope is that times the frequency over the bulk modulus, both at zero pressure and 0 K.", "A line whose frequency is imaginary or zero is given no shift.", "Under 50 cm⁻¹ neither a Grüneisen parameter nor a slope counts as a value, since a small error in the forces can change them much.", "In our tests, two codes' Grüneisen parameters differed by up to 0.15 for lines above 170 cm⁻¹, and mostly by up to 0.4 for those from 90 to 150, and none under 90 was compared. For a line near 90 cm⁻¹ that pressure softens fast, they were −5.9 and −4.4.", "Polar modes are taken at their transverse frequencies.", "The cell's angles change too, so the axes' changes needn't add up to the volume's.", "A negative frequency is an imaginary one.", "Wavevectors q are in the reciprocal axes of the conventional cell.", "The remaining notes are on the crystal's structure and ground state.", "In a wide-gap oxide of Ti, V, Nb, Ta, Mo or W, the gap in r²SCAN is typically 0 to 15% below the measured edge of absorption, by our tests."], "caution": "Some of these results are doubtful; see the notes after them.", "structure": {"cell": {"a": 8.86, "b": 13.758, "c": 6.832, "beta": 92.94}, "sites": [["K", "4e", 0, 0.1459, 0.25], ["K", "8f", 0.2224, 0.3965, 0.2183], ["Nb", "4e", 0, 0.6707, 0.25], ["O", "4e", 0, 0.5438, 0.25], ["H", "4a", 0, 0, 0], ["F", "4e", 0, 0.822, 0.25], ["F", "8f", 0.0341, 0.3128, 0.4691], ["F", "8f", 0.1267, 0.0111, 0.4994], ["F", "8f", 0.2166, 0.3114, 0.8133]], "relaxed_in": "r²SCAN", "starting_structure": "a calculated one from the Materials Project"}, "values": {"highest_mode_slope_cm-1_per_GPa": null, "highest_mode_gruneisen_parameter": null, "least_gruneisen_parameter_of_modes_from_50_cm-1": null, "modes": [{"frequency_cm-1": -46, "symmetry": "Bu", "allowed_in": "infrared", "gruneisen_parameter": null, "slope_cm-1_per_GPa": null, "kinetic_energy_and_motion": "F 61%, K 37%"}, {"frequency_cm-1": -34, "symmetry": "Bg", "allowed_in": "Raman", "gruneisen_parameter": null, "slope_cm-1_per_GPa": null, "kinetic_energy_and_motion": "F 58%, K 37%"}, {"frequency_cm-1": 48, "symmetry": "Ag", "allowed_in": "Raman", "gruneisen_parameter": null, "slope_cm-1_per_GPa": null, "kinetic_energy_and_motion": "F 59%, Nb 20%, K 18%"}, {"frequency_cm-1": 57, "symmetry": "Bg", "allowed_in": "Raman", "gruneisen_parameter": null, "slope_cm-1_per_GPa": null, "kinetic_energy_and_motion": "Nb 35%, K 27%, F 24%"}, {"frequency_cm-1": 65, "symmetry": "Au", "allowed_in": "infrared", "gruneisen_parameter": null, "slope_cm-1_per_GPa": null, "kinetic_energy_and_motion": "F 69%, K 29%"}, {"frequency_cm-1": 67, "symmetry": "Ag", "allowed_in": "Raman", "gruneisen_parameter": null, "slope_cm-1_per_GPa": null, "kinetic_energy_and_motion": "F 56%, K 41%"}, {"frequency_cm-1": 69, "symmetry": "Bg", "allowed_in": "Raman", "gruneisen_parameter": null, "slope_cm-1_per_GPa": null, "kinetic_energy_and_motion": "F 44%, Nb 43%"}, {"frequency_cm-1": 70, "symmetry": "Bu", "allowed_in": "infrared", "gruneisen_parameter": null, "slope_cm-1_per_GPa": null, "kinetic_energy_and_motion": "F 44%, O 26%, K 21%"}, {"frequency_cm-1": 75, "symmetry": "Ag", "allowed_in": "Raman", "gruneisen_parameter": null, "slope_cm-1_per_GPa": null, "kinetic_energy_and_motion": "F 51%, K 25%, Nb 21%"}, {"frequency_cm-1": 77, "symmetry": "Bu", "allowed_in": "infrared", "gruneisen_parameter": null, "slope_cm-1_per_GPa": null, "kinetic_energy_and_motion": "F 54%, K 29%"}, {"frequency_cm-1": 84, "symmetry": "Bg", "allowed_in": "Raman", "gruneisen_parameter": null, "slope_cm-1_per_GPa": null, "kinetic_energy_and_motion": "F 71%, O 18%"}, {"frequency_cm-1": 90, "symmetry": "Bg", "allowed_in": "Raman", "gruneisen_parameter": null, "slope_cm-1_per_GPa": null, "kinetic_energy_and_motion": "K 71%, F 22%"}, {"frequency_cm-1": 90, "symmetry": "Au", "allowed_in": "infrared", "gruneisen_parameter": null, "slope_cm-1_per_GPa": null, "kinetic_energy_and_motion": "F 92%"}, {"frequency_cm-1": 90, "symmetry": "Bu", "allowed_in": "infrared", "gruneisen_parameter": null, "slope_cm-1_per_GPa": null, "kinetic_energy_and_motion": "F 61%, K 24%"}, {"frequency_cm-1": 100, "symmetry": "Bu", "allowed_in": "infrared", "gruneisen_parameter": null, "slope_cm-1_per_GPa": null, "kinetic_energy_and_motion": "K 53%, F 33%"}, {"frequency_cm-1": 102, "symmetry": "Au", "allowed_in": "infrared", "gruneisen_parameter": null, "slope_cm-1_per_GPa": null, "kinetic_energy_and_motion": "K 51%, F 29%, Nb 17%"}, {"frequency_cm-1": 102, "symmetry": "Bg", "allowed_in": "Raman", "gruneisen_parameter": null, "slope_cm-1_per_GPa": null, "kinetic_energy_and_motion": "K 65%, F 28%"}, {"frequency_cm-1": 106, "symmetry": "Ag", "allowed_in": "Raman", "gruneisen_parameter": null, "slope_cm-1_per_GPa": null, "kinetic_energy_and_motion": "F 55%, K 45%"}, {"frequency_cm-1": 109, "symmetry": "Bu", "allowed_in": "infrared", "gruneisen_parameter": null, "slope_cm-1_per_GPa": null, "kinetic_energy_and_motion": "F 47%, K 41%"}, {"frequency_cm-1": 109, "symmetry": "Bg", "allowed_in": "Raman", "gruneisen_parameter": null, "slope_cm-1_per_GPa": null, "kinetic_energy_and_motion": "F 59%, K 31%"}, {"frequency_cm-1": 112, "symmetry": "Au", "allowed_in": "infrared", "gruneisen_parameter": null, "slope_cm-1_per_GPa": null, "kinetic_energy_and_motion": "K 70%, F 25%"}, {"frequency_cm-1": 122, "symmetry": "Bg", "allowed_in": "Raman", "gruneisen_parameter": null, "slope_cm-1_per_GPa": null, "kinetic_energy_and_motion": "K 59%, F 24%, O 16%"}, {"frequency_cm-1": 123, "symmetry": "Ag", "allowed_in": "Raman", "gruneisen_parameter": null, "slope_cm-1_per_GPa": null, "kinetic_energy_and_motion": "K 70%, F 27%"}, {"frequency_cm-1": 126, "symmetry": "Bu", "allowed_in": "infrared", "gruneisen_parameter": null, "slope_cm-1_per_GPa": null, "kinetic_energy_and_motion": "F 50%, K 40%"}, {"frequency_cm-1": 132, "symmetry": "Bg", "allowed_in": "Raman", "gruneisen_parameter": null, "slope_cm-1_per_GPa": null, "kinetic_energy_and_motion": "K 47%, F 44%"}, {"frequency_cm-1": 134, "symmetry": "Au", "allowed_in": "infrared", "gruneisen_parameter": null, "slope_cm-1_per_GPa": null, "kinetic_energy_and_motion": "K 70%, F 29%"}, {"frequency_cm-1": 137, "symmetry": "Bg", "allowed_in": "Raman", "gruneisen_parameter": null, "slope_cm-1_per_GPa": null, "kinetic_energy_and_motion": "F 58%, K 40%"}, {"frequency_cm-1": 141, "symmetry": "Au", "allowed_in": "infrared", "gruneisen_parameter": null, "slope_cm-1_per_GPa": null, "kinetic_energy_and_motion": "K 70%, F 29%"}, {"frequency_cm-1": 141, "symmetry": "Bu", "allowed_in": "infrared", "gruneisen_parameter": null, "slope_cm-1_per_GPa": null, "kinetic_energy_and_motion": "F 56%, K 37%"}, {"frequency_cm-1": 143, "symmetry": "Ag", "allowed_in": "Raman", "gruneisen_parameter": null, "slope_cm-1_per_GPa": null, "kinetic_energy_and_motion": "K 74%, F 24%"}, {"frequency_cm-1": 150, "symmetry": "Bu", "allowed_in": "infrared", "gruneisen_parameter": null, "slope_cm-1_per_GPa": null, "kinetic_energy_and_motion": "K 54%, F 42%"}, {"frequency_cm-1": 157, "symmetry": "Bg", "allowed_in": "Raman", "gruneisen_parameter": null, "slope_cm-1_per_GPa": null, "kinetic_energy_and_motion": "F 48%, K 46%"}, {"frequency_cm-1": 167, "symmetry": "Bu", "allowed_in": "infrared", "gruneisen_parameter": null, "slope_cm-1_per_GPa": null, "kinetic_energy_and_motion": "F 65%, K 20%"}, {"frequency_cm-1": 174, "symmetry": "Bu", "allowed_in": "infrared", "gruneisen_parameter": null, "slope_cm-1_per_GPa": null, "kinetic_energy_and_motion": "F 51%, K 44%"}, {"frequency_cm-1": 176, "symmetry": "Au", "allowed_in": "infrared", "gruneisen_parameter": null, "slope_cm-1_per_GPa": null, "kinetic_energy_and_motion": "F 71%, K 28%; shifts HF₂ groups"}, {"frequency_cm-1": 179, "symmetry": "Ag", "allowed_in": "Raman", "gruneisen_parameter": null, "slope_cm-1_per_GPa": null, "kinetic_energy_and_motion": "K 86%"}, {"frequency_cm-1": 179, "symmetry": "Bg", "allowed_in": "Raman", "gruneisen_parameter": null, "slope_cm-1_per_GPa": null, "kinetic_energy_and_motion": "F 63%, K 27%"}, {"frequency_cm-1": 196, "symmetry": "Au", "allowed_in": "infrared", "gruneisen_parameter": null, "slope_cm-1_per_GPa": null, "kinetic_energy_and_motion": "F 95%"}, {"frequency_cm-1": 200, "symmetry": "Bu", "allowed_in": "infrared", "gruneisen_parameter": null, "slope_cm-1_per_GPa": null, "kinetic_energy_and_motion": "F 70%, K 26%; shifts HF₂ groups"}, {"frequency_cm-1": 201, "symmetry": "Ag", "allowed_in": "Raman", "gruneisen_parameter": null, "slope_cm-1_per_GPa": null, "kinetic_energy_and_motion": "F 78%, K 21%"}, {"frequency_cm-1": 204, "symmetry": "Ag", "allowed_in": "Raman", "gruneisen_parameter": null, "slope_cm-1_per_GPa": null, "kinetic_energy_and_motion": "F 82%, K 17%"}, {"frequency_cm-1": 218, "symmetry": "Bg", "allowed_in": "Raman", "gruneisen_parameter": null, "slope_cm-1_per_GPa": null, "kinetic_energy_and_motion": "F 77%, K 20%; turns HF₂ groups"}, {"frequency_cm-1": 219, "symmetry": "Au", "allowed_in": "infrared", "gruneisen_parameter": null, "slope_cm-1_per_GPa": null, "kinetic_energy_and_motion": "F 63%, K 35%; shifts HF₂ groups"}, {"frequency_cm-1": 231, "symmetry": "Bu", "allowed_in": "infrared", "gruneisen_parameter": null, "slope_cm-1_per_GPa": null, "kinetic_energy_and_motion": "F 57%, Nb 27%"}, {"frequency_cm-1": 245, "symmetry": "Au", "allowed_in": "infrared", "gruneisen_parameter": null, "slope_cm-1_per_GPa": null, "kinetic_energy_and_motion": "F 99%"}, {"frequency_cm-1": 253, "symmetry": "Bu", "allowed_in": "infrared", "gruneisen_parameter": null, "slope_cm-1_per_GPa": null, "kinetic_energy_and_motion": "F 57%, Nb 25%"}, {"frequency_cm-1": 253, "symmetry": "Bg", "allowed_in": "Raman", "gruneisen_parameter": null, "slope_cm-1_per_GPa": null, "kinetic_energy_and_motion": "F 66%, Nb 17%"}, {"frequency_cm-1": 253, "symmetry": "Ag", "allowed_in": "Raman", "gruneisen_parameter": null, "slope_cm-1_per_GPa": null, "kinetic_energy_and_motion": "F 98%"}, {"frequency_cm-1": 268, "symmetry": "Bg", "allowed_in": "Raman", "gruneisen_parameter": null, "slope_cm-1_per_GPa": null, "kinetic_energy_and_motion": "F 51%, O 24%, Nb 18%"}, {"frequency_cm-1": 275, "symmetry": "Ag", "allowed_in": "Raman", "gruneisen_parameter": null, "slope_cm-1_per_GPa": null, "kinetic_energy_and_motion": "F 70%, Nb 22%"}, {"frequency_cm-1": 281, "symmetry": "Bu", "allowed_in": "infrared", "gruneisen_parameter": null, "slope_cm-1_per_GPa": null, "kinetic_energy_and_motion": "F 64%, O 34%"}, {"frequency_cm-1": 282, "symmetry": "Au", "allowed_in": "infrared", "gruneisen_parameter": null, "slope_cm-1_per_GPa": null, "kinetic_energy_and_motion": "F 71%, Nb 23%"}, {"frequency_cm-1": 295, "symmetry": "Bg", "allowed_in": "Raman", "gruneisen_parameter": null, "slope_cm-1_per_GPa": null, "kinetic_energy_and_motion": "F 51%, O 46%"}, {"frequency_cm-1": 301, "symmetry": "Bg", "allowed_in": "Raman", "gruneisen_parameter": null, "slope_cm-1_per_GPa": null, "kinetic_energy_and_motion": "F 70%, O 28%"}, {"frequency_cm-1": 303, "symmetry": "Bu", "allowed_in": "infrared", "gruneisen_parameter": null, "slope_cm-1_per_GPa": null, "kinetic_energy_and_motion": "F 60%, O 39%"}, {"frequency_cm-1": 419, "symmetry": "Au", "allowed_in": "infrared", "gruneisen_parameter": null, "slope_cm-1_per_GPa": null, "kinetic_energy_and_motion": "F 89%"}, {"frequency_cm-1": 420, "symmetry": "Ag", "allowed_in": "Raman", "gruneisen_parameter": null, "slope_cm-1_per_GPa": null, "kinetic_energy_and_motion": "F 91%"}, {"frequency_cm-1": 490, "symmetry": "Ag", "allowed_in": "Raman", "gruneisen_parameter": null, "slope_cm-1_per_GPa": null, "kinetic_energy_and_motion": "F 100%"}, {"frequency_cm-1": 507, "symmetry": "Bu", "allowed_in": "infrared", "gruneisen_parameter": null, "slope_cm-1_per_GPa": null, "kinetic_energy_and_motion": "F 73%, Nb 27%"}, {"frequency_cm-1": 507, "symmetry": "Au", "allowed_in": "infrared", "gruneisen_parameter": null, "slope_cm-1_per_GPa": null, "kinetic_energy_and_motion": "F 100%"}, {"frequency_cm-1": 512, "symmetry": "Bg", "allowed_in": "Raman", "gruneisen_parameter": null, "slope_cm-1_per_GPa": null, "kinetic_energy_and_motion": "F 71%, Nb 28%"}, {"frequency_cm-1": 526, "symmetry": "Bu", "allowed_in": "infrared", "gruneisen_parameter": null, "slope_cm-1_per_GPa": null, "kinetic_energy_and_motion": "F 74%, Nb 26%"}, {"frequency_cm-1": 552, "symmetry": "Bg", "allowed_in": "Raman", "gruneisen_parameter": null, "slope_cm-1_per_GPa": null, "kinetic_energy_and_motion": "F 71%, Nb 28%"}, {"frequency_cm-1": 576, "symmetry": "Au", "allowed_in": "infrared", "gruneisen_parameter": null, "slope_cm-1_per_GPa": null, "kinetic_energy_and_motion": "F 94%"}, {"frequency_cm-1": 586, "symmetry": "Ag", "allowed_in": "Raman", "gruneisen_parameter": null, "slope_cm-1_per_GPa": null, "kinetic_energy_and_motion": "F 94%"}, {"frequency_cm-1": 658, "symmetry": "Bg", "allowed_in": "Raman", "gruneisen_parameter": null, "slope_cm-1_per_GPa": null, "kinetic_energy_and_motion": "F 100%; stretches H–F symmetrically"}, {"frequency_cm-1": 661, "symmetry": "Ag", "allowed_in": "Raman", "gruneisen_parameter": null, "slope_cm-1_per_GPa": null, "kinetic_energy_and_motion": "F 100%; stretches H–F symmetrically"}, {"frequency_cm-1": 907, "symmetry": "Au", "allowed_in": "infrared", "gruneisen_parameter": null, "slope_cm-1_per_GPa": null, "kinetic_energy_and_motion": "O 86%; stretches Nb–O"}, {"frequency_cm-1": 918, "symmetry": "Ag", "allowed_in": "Raman", "gruneisen_parameter": null, "slope_cm-1_per_GPa": null, "kinetic_energy_and_motion": "O 85%; stretches Nb–O"}, {"frequency_cm-1": 1148, "symmetry": "Bu", "allowed_in": "infrared", "gruneisen_parameter": null, "slope_cm-1_per_GPa": null, "kinetic_energy_and_motion": "H 97%; bends HF₂ groups"}, {"frequency_cm-1": 1179, "symmetry": "Au", "allowed_in": "infrared", "gruneisen_parameter": null, "slope_cm-1_per_GPa": null, "kinetic_energy_and_motion": "H 96%; bends HF₂ groups"}, {"frequency_cm-1": 1363, "symmetry": "Bu", "allowed_in": "infrared", "gruneisen_parameter": null, "slope_cm-1_per_GPa": null, "kinetic_energy_and_motion": "H 98%; bends HF₂ groups"}, {"frequency_cm-1": 1369, "symmetry": "Au", "allowed_in": "infrared", "gruneisen_parameter": null, "slope_cm-1_per_GPa": null, "kinetic_energy_and_motion": "H 98%; bends HF₂ groups"}, {"frequency_cm-1": 1419, "symmetry": "Au", "allowed_in": "infrared", "gruneisen_parameter": null, "slope_cm-1_per_GPa": null, "kinetic_energy_and_motion": "H 98%; stretches H–F antisymmetrically"}, {"frequency_cm-1": 1561, "symmetry": "Bu", "allowed_in": "infrared", "gruneisen_parameter": null, "slope_cm-1_per_GPa": null, "kinetic_energy_and_motion": "H 97%; stretches H–F antisymmetrically"}], "bulk_modulus_GPa": 26, "percent_change_of_axes_for_1_percent_of_volume": {"a": 0.2, "b": 0.44, "c": 0.36}}, "ground_state": {"method": "r²SCAN", "program": "dft", "energy_above_hull_meV_per_atom": 16, "magnetic_order": "none"}, "notes_on_the_results": {"notes": ["The line at 48 cm⁻¹ moves too unevenly on the two sides to have a single slope. Squeezing and stretching give Grüneisen parameters of 7.49 and 2.54. Any other figure for such a line is the mean of the two sides', and counts as no value.", "An imaginary frequency means that in r²SCAN the crystal would distort along that vibration. Moving the atoms along the vibration at 34i cm⁻¹ would lower the space group to P-1.", "No shift counts as a value, since the structure is unstable as calculated.", "Its harmonic spectrum, by frozen waves, has a mode of 47i cm⁻¹ at q = (1/2, 1/2, 0), so the crystal may distort at 0 K, and all of this is for the undistorted structure."]}, "run_times": {"this_property": ["r²SCAN relaxation in a fixed cell, 9 runs (26 atoms, 96 k-points): from 17 s (2 steps) to 34 s (6 steps) on 16 vCPUs (AMD EPYC), summing to 3.9 min.", "r²SCAN DFPT Γ-point phonons with their ground state, 3 runs (26 atoms, 24 k-points): 51 to 67 s each on 16 vCPUs (Intel Xeon), summing to 3.0 min.", "Together these used 1.9 vCPU-hours."]}}